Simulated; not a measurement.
{"formula": "BaPdGa", "space_group": "Pbcm", "property": "Bader charges", "method": {"name": "r²SCAN, with Bader's analysis of the density", "program": "our DFT code", "known_error": "In our tests on over 100 crystals, our DFT code's and VASP's mean charges of an element differed by 0.01 e in the median, and by about 0.3 e at most, in perchlorates, where our DFT code's match a calculation with all the electrons."}, "notes": ["A Bader charge is not an oxidation state: in a salt it's usually smaller, and in an alloy it also counts how the atoms share the space.", "Our own script averages the atoms' charges, and gives any maximum of the density on a bond between two like atoms of a non-metal or metalloid to those atoms.", "Electrons between the atoms, as in an electride, count as an atom's unless the density has a maximum there."], "caution": "The crystal's structure or ground state is in some doubt; see the notes after the results.", "structure": {"cell": {"a": 6.358, "b": 7.953, "c": 5.884}, "sites": [["Ba", "4d", 0.1476, 0.0826, 0.25], ["Pd", "4d", 0.3791, 0.4787, 0.25], ["Ga", "4c", 0.5872, 0.25, 0]], "relaxed_in": "r²SCAN", "starting_structure": "a guess, made by putting other elements into a structure that a learned potential had relaxed, and scaling its cell"}, "values": {"mean_charges_e": {"Ba": 1.1, "Pd": -1.0, "Ga": -0.09}, "mean_basin_volumes_Å3": {"Ba": 28.4, "Pd": 24.8, "Ga": 21.1}}, "ground_state": {"method": "r²SCAN", "program": "our DFT code", "energy_above_hull_meV_per_atom": 83, "magnetic_order": "none"}, "notes_on_the_results": {"notes": ["The remaining notes are on the crystal's structure and ground state.", "The crystal lies 83 meV per atom above another structure of this formula, one from Alexandria in space group P2_13."]}, "run_times": {"this_property": ["Our DFT code, r²SCAN single point with Bader charges (12 atoms, 300 k-points): 20 s on 16 vCPUs (Intel Xeon)."]}}